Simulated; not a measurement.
{"formula": "Fr2NbAt6", "space_group": "I4/mmm", "property": "refractive index and optical absorption", "method": {"name": "r²SCAN+rVV10 by independent particles, moved to HSE06's gap, without excitons, local fields, phonons or spin–orbit coupling", "program": "dft", "known_error": "In our test on PbTe, whose gap spin–orbit coupling nearly closes, this method falsely made it a solar cell of 28% efficiency."}, "notes": ["Spin–orbit coupling, which is left out, may change the gap and this spectrum.", "The onsets share the error of HSE06's gap. In our one test on a magnet of a 4d or 5d metal HSE06's gap was about 2 eV wider than the measured one, and in 44 magnetic insulators of 3d metals it missed by 0.7 eV on average.", "The remaining notes are on the crystal's structure and ground state.", "Nearly all the compounds of At and Fr from which the hull is built are copies of like elements' compounds, so a missing competing phase is likelier than usual.", "Spin–orbit coupling, left out unless a result names it, is strong in At. In our r²SCAN tests it raised four astatides' formation energies by 0.2 eV per At atom, lowered KAtF₄'s by as much, and narrowed the astatides' gaps by up to 0.9 eV.", "The ground state's band edges weren't searched for again with spin–orbit coupling, so its gap with that may be too wide. The ground state's two gaps alone don't show whether spin–orbit coupling has inverted the bands.", "r²SCAN+rVV10 can choose the wrong magnetic order, or give one to a crystal that really has none."], "caution": "Some of these results are doubtful; see the notes after them.", "structure": {"cell": {"a": 8.545, "c": 11.36}, "sites": [["Fr", "4d", 0, 0.5, 0.25], ["Nb", "2a", 0, 0, 0], ["At", "4e", 0, 0, 0.2531], ["At", "8h", 0.2426, 0.2426, 0]], "relaxed_in": "r²SCAN+rVV10", "starting_structure": "a guess, made by putting other elements into another crystal's structure, with its cell estimated from like compounds, by learned potentials and a fit to DFT's volumes"}, "values": {"refractive_index_at_long_wavelengths": 2.41, "electronic_permittivity": 5.81, "refractive_index_at_589_nm": 3.79, "refractive_index_at_589_nm_by_polarisation": {"across c": 3.45, "along c": 4.4}, "birefringence_at_long_wavelengths": 0.203, "birefringence_at_589_nm": 0.951, "abbe_number": null, "onset_of_direct_absorption_at_1_per_μm_eV": 1.84, "onset_above_band_gap_eV": 0.71, "onset_of_direct_absorption_at_10_per_μm_eV": 2.06, "direct_absorption_at_589_nm_per_μm": 22, "efficiency_of_an_ideal_solar_cell_0.5_μm_thick_by_direct_absorption_percent": 15.0}, "ground_state": {"method": "r²SCAN+rVV10", "program": "dft", "energy_above_hull_meV_per_atom": 0, "magnetic_order": "antiferromagnetic"}, "notes_on_the_results": {"notes": ["Spin–orbit coupling takes much of r²SCAN+rVV10's gap, so this spectrum, which lacks it, may be far from the real one.", "Every transition is moved up by 0.90 eV, which makes the least direct gap 1.14 eV, as in HSE06. That is also its band gap.", "The transition across r²SCAN+rVV10's least direct gap is forbidden or nearly so: its Kane energy 2|p|²/m is under 0.01 eV. The first transition at that point whose mean Kane energy is 1 eV or more lies 1.05 eV higher.", "Direct absorption that is under 1 per μm, but can still matter in a thick piece, begins at the least direct gap of 1.14 eV.", "Some polarisation reaches 1 per μm at 1.81 eV, and at 1.93 eV all of them do, a spread of 0.13 eV. By axis, it is first reached at 1.93 eV across c and 1.81 eV along c.", "Up to 8 eV, the mean ε₂, smoothed by 0.1 eV, has 5 peaks, of which the lowest in energy and the most prominent are 7.5 at 2.2 eV, 4.2 at 2.7 eV, 4.4 at 4.6 eV and 6.6 at 7.1 eV.", "Light of 589 nm lies above the direct gap, so the index there is the real part of a complex one, which we haven't tested and which can change fast with the wavelength. The mean index doesn't rise from 656 nm to 486, where it is 3.04 and 2.44, so it has no Abbe number.", "Sunlight (AM1.5G) offers 43.1 mA/cm² above the band gap of 1.14 eV, of which a film 500 nm thick on a mirror, with no reflection at its front, absorbs 19.8. With only the radiative loss of a perfect absorber with that gap, a film's efficiency would be 15.0%. That is as uncertain as the absorption near the edge.", "The shift exceeds the gap that it corrects, so the strength of the absorption near the edge is uncertain. Where that absorption is strong, the index is uncertain too, even at long wavelengths. In a magnet one shift for all transitions is crude, and those within an ion's own shell, which colour many such crystals, are missing. With At, spin–orbit coupling could lower the edge by anything from almost nothing to about 1.2 eV, and no value from this spectrum is corrected for that. If p, d or f levels of At form a band edge, spin–orbit coupling mixes them, which can brighten a weak or forbidden transition, though not one that parity forbids, and can shrink the spread between polarisations.", "The remaining notes are on the crystal's structure and ground state.", "The crystal's relaxation began in space group Fm-3m with 9 atoms in the primitive cell, and didn't keep that symmetry.", "Calculated moments can open a gap as narrow as this crystal's in one that is really a metal, as r²SCAN's do in TaSe₂, though a real gap may also be wider."]}, "run_times": {"this_property": ["HSE06 single point with band energies (18 atoms, 4 k-points, bands at 1 k-point, spin-polarised): 31 s on 32 vCPUs (Intel Xeon).", "r²SCAN+rVV10 single point with independent-particle optics, 2 runs (18 atoms, 54 k-points, spin-polarised): 68 s (1 k-point for the optics, 36 empty bands) and 68 min (145 empty bands, k·p interpolation between the k-points) on 16 vCPUs (Intel Xeon).", "Together these used 19 vCPU-hours."]}}